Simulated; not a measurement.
{"formula": "K6InTe4Cl", "space_group": "P6_3mc", "property": "infrared spectrum", "method": {"name": "r²SCAN+rVV10, from the harmonic vibrations at Γ and the Born charges, with the response to a field in r²SCAN", "program": "dft", "known_error": "In our tests of r²SCAN on 200 measured infrared and Raman lines of 41 crystals, half of the frequencies were within 1.6% and nine in ten within 7%, soft ones worst, but no intensity was compared with a measurement."}, "notes": ["By symmetry, the optical modes are 12E2, seen in Raman spectra alone; 8A1 + 11E1, seen in both Raman and infrared spectra; and 3A2 + 9B1 + 3B2, seen in neither.", "Only a few kinds of bond are examined in naming a mode's motion, so it may also stretch others.", "The lines are at their harmonic, transverse frequencies. Stability away from Γ wasn't calculated. Intensities are areas, averaged over directions and for a mole of the formula as it's written. A relative one has the largest as 100, and is null where symmetry forbids the line. Brackets give the direction of the field that is absorbed. Only the main shares of the kinetic energy are given.", "The values leave out spin–orbit coupling.", "The remaining notes are on the crystal's structure and ground state.", "The gap in r²SCAN+rVV10 is typically 20 to 30% too narrow, by our tests.", "With spin–orbit coupling a gap in r²SCAN+rVV10 is usually too narrow, so it needn't be nearer the real one than the gap without."], "caution": "The crystal's structure or ground state is in some doubt; see the notes after the results.", "values": {"infrared_active_lines": 19, "strongest_line_cm-1": 147, "its_intensity_km_per_mol": 447, "total_intensity_km_per_mol": 1237, "highest_polar_longitudinal_frequency_cm-1": 189, "lines": [{"frequency_cm-1": 29, "symmetry": "E2", "relative_intensity": null, "raman_active": true, "kinetic_energy": "Te 79%, K 21%", "motion": "turns InTe₄ groups"}, {"frequency_cm-1": 37, "symmetry": "E1 (⊥ c)", "relative_intensity": 3, "raman_active": true, "kinetic_energy": "Te 66%, K 27%", "motion": "turns InTe₄ groups"}, {"frequency_cm-1": 40, "symmetry": "B1", "relative_intensity": null, "raman_active": false, "kinetic_energy": "Te 66%, In 30%", "motion": "shifts InTe₄ groups"}, {"frequency_cm-1": 49, "symmetry": "E2", "relative_intensity": null, "raman_active": true, "kinetic_energy": "Te 73%, K 16%"}, {"frequency_cm-1": 50, "symmetry": "A2", "relative_intensity": null, "raman_active": false, "kinetic_energy": "Te 87%", "motion": "turns InTe₄ groups"}, {"frequency_cm-1": 50, "symmetry": "A1 (∥ c)", "relative_intensity": 6, "raman_active": true, "kinetic_energy": "K 59%, Cl 24%"}, {"frequency_cm-1": 50, "symmetry": "B2", "relative_intensity": null, "raman_active": false, "kinetic_energy": "Te 85%", "motion": "turns InTe₄ groups"}, {"frequency_cm-1": 53, "symmetry": "E2", "relative_intensity": null, "raman_active": true, "kinetic_energy": "Te 64%, In 23%"}, {"frequency_cm-1": 62, "symmetry": "E1 (⊥ c)", "relative_intensity": 0, "raman_active": true, "kinetic_energy": "Te 45%, K 43%"}, {"frequency_cm-1": 63, "symmetry": "E1 (⊥ c)", "relative_intensity": 2, "raman_active": true, "kinetic_energy": "Te 78%", "motion": "bends InTe₄ groups"}, {"frequency_cm-1": 68, "symmetry": "B1", "relative_intensity": null, "raman_active": false, "kinetic_energy": "Te 61%, K 28%", "motion": "bends InTe₄ groups"}, {"frequency_cm-1": 70, "symmetry": "E2", "relative_intensity": null, "raman_active": true, "kinetic_energy": "K 71%, Cl 15%"}, {"frequency_cm-1": 72, "symmetry": "A1 (∥ c)", "relative_intensity": 2, "raman_active": true, "kinetic_energy": "Te 68%, In 24%", "motion": "bends InTe₄ groups"}, {"frequency_cm-1": 76, "symmetry": "E1 (⊥ c)", "relative_intensity": 0, "raman_active": true, "kinetic_energy": "Te 73%, In 19%", "motion": "bends InTe₄ groups"}, {"frequency_cm-1": 79, "symmetry": "E2", "relative_intensity": null, "raman_active": true, "kinetic_energy": "Te 50%, K 41%"}, {"frequency_cm-1": 82, "symmetry": "A1 (∥ c)", "relative_intensity": 9, "raman_active": true, "kinetic_energy": "K 89%"}, {"frequency_cm-1": 86, "symmetry": "B1", "relative_intensity": null, "raman_active": false, "kinetic_energy": "K 69%, Te 16%"}, {"frequency_cm-1": 88, "symmetry": "E2", "relative_intensity": null, "raman_active": true, "kinetic_energy": "K 73%, Te 26%"}, {"frequency_cm-1": 89, "symmetry": "E1 (⊥ c)", "relative_intensity": 0, "raman_active": true, "kinetic_energy": "K 93%"}, {"frequency_cm-1": 93, "symmetry": "A2", "relative_intensity": null, "raman_active": false, "kinetic_energy": "K 98%"}, {"frequency_cm-1": 94, "symmetry": "E2", "relative_intensity": null, "raman_active": true, "kinetic_energy": "K 83%, Te 16%"}, {"frequency_cm-1": 95, "symmetry": "B2", "relative_intensity": null, "raman_active": false, "kinetic_energy": "K 94%"}, {"frequency_cm-1": 97, "symmetry": "E1 (⊥ c)", "relative_intensity": 33, "raman_active": true, "kinetic_energy": "K 89%"}, {"frequency_cm-1": 103, "symmetry": "E2", "relative_intensity": null, "raman_active": true, "kinetic_energy": "K 80%"}, {"frequency_cm-1": 106, "symmetry": "E1 (⊥ c)", "relative_intensity": 27, "raman_active": true, "kinetic_energy": "K 80%"}, {"frequency_cm-1": 109, "symmetry": "E2", "relative_intensity": null, "raman_active": true, "kinetic_energy": "K 76%, Te 17%"}, {"frequency_cm-1": 110, "symmetry": "A1 (∥ c)", "relative_intensity": 15, "raman_active": true, "kinetic_energy": "K 87%"}, {"frequency_cm-1": 114, "symmetry": "B1", "relative_intensity": null, "raman_active": false, "kinetic_energy": "K 83%, Te 16%"}, {"frequency_cm-1": 119, "symmetry": "B1", "relative_intensity": null, "raman_active": false, "kinetic_energy": "K 82%"}, {"frequency_cm-1": 121, "symmetry": "E1 (⊥ c)", "relative_intensity": 18, "raman_active": true, "kinetic_energy": "K 87%"}, {"frequency_cm-1": 124, "symmetry": "A1 (∥ c)", "relative_intensity": 17, "raman_active": true, "kinetic_energy": "K 90%"}, {"frequency_cm-1": 127, "symmetry": "A2", "relative_intensity": null, "raman_active": false, "kinetic_energy": "K 89%"}, {"frequency_cm-1": 132, "symmetry": "E2", "relative_intensity": null, "raman_active": true, "kinetic_energy": "Cl 65%, K 33%"}, {"frequency_cm-1": 134, "symmetry": "B1", "relative_intensity": null, "raman_active": false, "kinetic_energy": "K 94%"}, {"frequency_cm-1": 135, "symmetry": "A1 (∥ c)", "relative_intensity": 14, "raman_active": true, "kinetic_energy": "Cl 56%, K 32%"}, {"frequency_cm-1": 136, "symmetry": "B2", "relative_intensity": null, "raman_active": false, "kinetic_energy": "K 91%"}, {"frequency_cm-1": 137, "symmetry": "E2", "relative_intensity": null, "raman_active": true, "kinetic_energy": "K 90%"}, {"frequency_cm-1": 139, "symmetry": "E1 (⊥ c)", "relative_intensity": 0, "raman_active": true, "kinetic_energy": "K 72%, Cl 21%"}, {"frequency_cm-1": 139, "symmetry": "A1 (∥ c)", "relative_intensity": 1, "raman_active": true, "kinetic_energy": "Te 87%", "motion": "stretches In–Te symmetrically"}, {"frequency_cm-1": 141, "symmetry": "B1", "relative_intensity": null, "raman_active": false, "kinetic_energy": "Te 79%, K 17%", "motion": "stretches In–Te symmetrically"}, {"frequency_cm-1": 147, "symmetry": "E1 (⊥ c)", "relative_intensity": 100, "raman_active": true, "kinetic_energy": "K 53%, Cl 36%"}, {"frequency_cm-1": 161, "symmetry": "B1", "relative_intensity": null, "raman_active": false, "kinetic_energy": "Cl 45%, In 26%, Te 22%"}, {"frequency_cm-1": 167, "symmetry": "A1 (∥ c)", "relative_intensity": 21, "raman_active": true, "kinetic_energy": "In 51%, Te 45%", "motion": "stretches In–Te antisymmetrically"}, {"frequency_cm-1": 173, "symmetry": "B1", "relative_intensity": null, "raman_active": false, "kinetic_energy": "Cl 35%, In 27%, Te 22%"}, {"frequency_cm-1": 175, "symmetry": "E2", "relative_intensity": null, "raman_active": true, "kinetic_energy": "In 55%, Te 43%", "motion": "stretches In–Te antisymmetrically"}, {"frequency_cm-1": 184, "symmetry": "E1 (⊥ c)", "relative_intensity": 8, "raman_active": true, "kinetic_energy": "In 48%, Te 36%", "motion": "stretches In–Te antisymmetrically"}]}, "structure": {"cell": {"a": 11.31, "c": 7.908}, "sites": [["K", "6c", 0.1244, 0.8756, 0], ["K", "6c", 0.4805, 0.5195, 0.2989], ["In", "2b", "1/3", "2/3", 0.6824], ["Te", "2b", "1/3", "2/3", 0.0361], ["Te", "6c", 0.1979, 0.8021, 0.5752], ["Cl", "2a", 0, 0, 0.2571]], "relaxed_in": "r²SCAN+rVV10", "starting_structure": "a measured one from the Crystallography Open Database"}, "ground_state": {"method": "r²SCAN+rVV10", "program": "dft", "energy_above_hull_meV_per_atom": 0, "magnetic_order": "none"}, "notes_on_the_results": {"notes": ["The Born charges, as means over directions and each element's atoms, are 1.14 for K, 2.09 for In, −1.85 for Te and −1.50 for Cl. A line's dipole needn't follow from the mean Born charges, since their principal values run from 0.66 to 1.43 for K and from −2.46 to −1.52 for Te.", "The remaining notes are on the crystal's structure and ground state.", "The ground state's band edges weren't searched for again with spin–orbit coupling, so its gap with that may be too wide."]}, "run_times": {"this_property": ["r²SCAN+rVV10 finite-difference Γ-point phonons with their ground state (24 atoms, 36 k-points): 4.9 min on 16 vCPUs (AMD EPYC).", "r²SCAN DFPT permittivity and Born charges with their ground state (24 atoms, 36 k-points, further k-points of its own for the field's response): 41 s on 16 vCPUs (AMD EPYC).", "Together these used 90 vCPU-minutes."]}}